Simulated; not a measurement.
{"formula": "BaMg2MnH8", "space_group": "P-3m1", "property": "band gap", "method": {"name": "HSE06, without phonons or spin–orbit coupling", "program": "dft", "known_error": "In our tests on 44 magnetic insulators of 3d metals, HSE06 missed the measured gap, mostly an edge of absorption, by 0.7 eV on average, and was usually too wide."}, "notes": ["Whether the gap is direct is judged in the zone of the magnetic cell, which is twice as large as the crystal's primitive cell and folds its bands.", "Excitations within a partly filled d shell can absorb light far below this gap.", "The remaining notes are on the crystal's structure and ground state.", "r²SCAN can choose the wrong magnetic order, or give one to a crystal that really has none."], "structure": {"cell": {"a": 4.636, "c": 6.826}, "sites": [["Ba", "1a", 0, 0, 0], ["Mg", "2d", "1/3", "2/3", 0.3881], ["Mn", "1b", 0, 0, 0.5], ["H", "2d", "1/3", "2/3", 0.108], ["H", "6i", 0.1669, 0.8331, 0.6326]], "relaxed_in": "r²SCAN", "starting_structure": "a calculated one, made by putting other elements into a structure from the Materials Project or the Crystallography Open Database and relaxing it with the learned potential PET-OMat"}, "values": {"band_gap_eV": 2.84, "gap_type": "indirect", "least_direct_gap_eV": 2.94, "sizes_of_the_largest_moments_within_atomic_spheres_μB": {"Mn": 0.79}}, "ground_state": {"method": "r²SCAN", "program": "dft", "energy_above_hull_meV_per_atom": 0, "band_gap_eV": 1.13, "magnetic_order": "antiferromagnetic"}, "run_times": {"this_property": ["HSE06 single point with band energies (24 atoms, 36 k-points, bands at 5 k-points, spin-polarised): 40 s on 16 vCPUs (AMD EPYC)."]}}